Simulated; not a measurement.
{"formula": "C13H8Cu2N3O4", "space_group": "Cc", "property": "band gap", "method": {"name": "HSE06, without phonons or spin–orbit coupling", "program": "dft", "known_error": "In our tests on nine magnetic oxides of copper, HSE06's gap was always wider than the measured one, by 1.4 eV on average."}, "notes": ["Excitations within a partly filled d shell can absorb light far below this gap.", "Coordinates of k are in the reciprocal axes of the conventional cell.", "The remaining notes are on the crystal's structure and ground state.", "r²SCAN binds monovalent Cu in oxides too weakly against divalent Cu and the metal, by about 0.1 eV for each Cu atom in our test against measurement. So it makes Cu₂O unstable against CuO and Cu, though the real one is stable.", "r²SCAN+rVV10 can choose the wrong magnetic order, or give one to a crystal that really has none."], "caution": "The crystal's structure or ground state is in some doubt; see the notes after the results.", "values": {"band_gap_eV": 3.13, "gap_type": "indirect", "valence_top_at": "Γ", "conduction_bottom_at": "zone-boundary point k = (0.5, 0.5, −0.5)", "least_direct_gap_eV": 3.2, "least_direct_gap_at": "Γ", "sizes_of_the_largest_moments_within_atomic_spheres_μB": {"Cu": 0.74}}, "structure": {"cell": {"a": 4.783, "b": 25.173, "c": 10.656, "beta": 95.97}, "sites": [["Cu", "4a", 0, 0.1131, 0], ["Cu", "4a", 0.0248, 0.131, 0.535], ["C", "4a", 0.046, 0.1895, 0.2112], ["C", "4a", 0.1079, 0.4353, 0.3077], ["C", "4a", 0.1103, 0.4763, 0.7248], ["C", "4a", 0.1331, 0.236, 0.2731], ["C", "4a", 0.1423, 0.3716, 0.0112], ["C", "4a", 0.3355, 0.2675, 0.225], ["C", "4a", 0.351, 0.2034, 0.0601], ["C", "4a", 0.3547, 0.4671, 0.8041], ["C", "4a", 0.4343, 0.3188, 0.2868], ["C", "4a", 0.4485, 0.2501, 0.1169], ["C", "4a", 0.4621, 0.4929, 0.3837], ["C", "4a", 0.4847, 0.026, 0.7279], ["C", "4a", 0.4878, 0.067, 0.1388], ["O", "4a", 0.1093, 0.1536, 0.7368], ["O", "4a", 0.1387, 0.3951, 0.6139], ["O", "4a", 0.2301, 0.0606, 0.0981], ["O", "4a", 0.3297, 0.33, 0.3887], ["N", "4a", 0.1516, 0.174, 0.106], ["N", "4a", 0.3432, 0.4446, 0.3847], ["N", "4a", 0.3976, 0.1276, 0.507], ["H", "4a", 0.016, 0.3961, 0.3109], ["H", "4a", 0.0405, 0.2477, 0.3571], ["H", "4a", 0.1146, 0.2276, 0.579], ["H", "4a", 0.1486, 0.0012, 0.9486], ["H", "4a", 0.2931, 0.035, 0.6684], ["H", "4a", 0.437, 0.1881, 0.9773], ["H", "4a", 0.3853, 0.3357, 0.744], ["H", "4a", 0.4602, 0.4291, 0.8044]], "relaxed_in": "r²SCAN+rVV10", "starting_structure": "a measured one from the Crystallography Open Database"}, "ground_state": {"method": "r²SCAN+rVV10", "program": "dft", "energy_above_hull_meV_per_atom": 252, "band_gap_eV": 1.32, "magnetic_order": "antiferromagnetic", "kind_of_order_is_decided_in_this_method": false}, "notes_on_the_results": {"notes": ["The remaining notes are on the crystal's structure and ground state.", "The magnetic order is undecided, since the lowest states are too close to rank with confidence."]}, "run_times": {"this_property": ["HSE06 single point with band energies (60 atoms, 15 k-points, bands at 5 k-points, spin-polarised): 1.9 min on 32 vCPUs (AMD EPYC)."]}}